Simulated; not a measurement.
{"formula": "Sc6WO12", "space_group": "R-3", "property": "band gap under pressure", "method": {"name": "r²SCAN, from cells of slightly less and more volume with the shape and atoms relaxed, at 0 K", "program": "dft", "known_error": "In our tests of r²SCAN on nine mostly stiff crystals without moments, the gap's dE/d ln V was on average 1.0 eV from the measured one and its dE/dP 7 meV per GPa, though a soft crystal's error per GPa can be many times that."}, "notes": ["The slopes leave out spin–orbit coupling, which can change them.", "The remaining notes are on the crystal's structure and ground state.", "In a wide-gap oxide of Ti, V, Nb, Ta, Mo or W, the gap in r²SCAN is typically 0 to 15% below the measured edge of absorption, by our tests."], "caution": "Some of these results are doubtful; see the notes after them.", "values": {"gap_slope_with_pressure_meV_per_GPa": 2.9, "gap_slope_with_log_volume_eV": -0.53, "least_direct_gap_slope_with_log_volume_eV": null, "hydrostatic_bulk_modulus_GPa": 181}, "structure": {"cell": {"a": 9.242, "c": 8.728}, "sites": [["Sc", "18f", 0.0331, 0.2498, 0.639], ["W", "3a", 0, 0, 0], ["O", "18f", 0.0243, 0.1847, 0.8796], ["O", "18f", 0.0242, 0.2169, 0.3945]], "relaxed_in": "r²SCAN", "starting_structure": "a calculated one from the Materials Cloud three-dimensional crystals database, as copied in the data set Massive Atomic Diversity"}, "ground_state": {"method": "r²SCAN", "program": "dft", "energy_above_hull_meV_per_atom": 0, "band_gap_eV": 3.63, "band_gap_with_spin_orbit_eV": 3.56, "magnetic_order": "none"}, "notes_on_the_results": {"notes": ["With 2% less and more volume (steps of 0.02 in ln V), and the shape and atoms relaxed, the pressure changes by +3.77 and −3.46 GPa, which is a bulk modulus of 181 GPa. Each 1% of volume changes a by 0.35% and c by 0.30%.", "The r²SCAN gap changes by +11 meV when squeezed and by −10 meV when stretched, so dE/d ln V is −0.53 eV and dE/dP is 2.9 meV per GPa.", "The least direct gap changes by +13 meV when squeezed and by −27 meV when stretched. Those make no single slope. The squeezed side alone gives a dE/d ln V of −0.67 eV and the stretched side −1.36, and neither counts as a result.", "A slope of under 1 eV in the volume is within the method's error, so even its sign is unsure."]}, "run_times": {"this_property": ["r²SCAN relaxation in a fixed cell, 5 runs (19 atoms, 160 k-points): from 7 s (1 step) to 62 s (7 steps) on 16 vCPUs, summing to 2.5 min.", "r²SCAN single point with band energies, 3 runs (19 atoms, 54 k-points, bands at 41 k-points): 20 to 21 s each on 4 vCPUs, summing to 61 s.", "Together these used 44 vCPU-minutes."]}}